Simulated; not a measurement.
{"formula": "BaPtGe", "space_group": "P2_13", "property": "surface energy and work function", "of": {"face": "(1 1 0)", "termination": "Ba, with BaPtGe at 1.08 Å beneath it as cut"}, "method": {"name": "r²SCAN on a slab", "program": "dft", "known_error": "In our r²SCAN tests, work functions were 0.2 eV too low on average and up to 0.7 (37 faces of 16 crystals), and five elements' mean surface energies within 21% of measurement; compounds' are untested."}, "notes": ["The surface stress is rough: in our test on one face of a metal, it went from 0.8 to 1.9 N/m with the mesh and the thickness.", "The cut breaks 12.3 Ba–Ge (3.47 to 3.55 Å), 6.1 Ba–Pt (3.46 Å) and 3.1 Pt–Ge (2.44 Å) bonds per nm², for the two new faces together.", "The slab is bare and stoichiometric. A learned potential (PET-OMat) chose its cut and starting positions, from which r²SCAN relaxed it. A reconstruction may have been missed, and no other thickness was tried.", "The values leave out spin–orbit coupling."], "values": {"surface_energy_J_per_m2": 0.84, "work_function_eV": 2.22, "tensile_surface_stress_averaged_over_directions_N_per_m": 0.3, "outer_atoms_move_out_from_slab_middle_A": {"Ba": -0.23}}, "structure": {"cell": {"a": 6.79}, "sites": [["Ba", "4a", 0.1123, 0.1123, 0.1123], ["Pt", "4a", 0.8411, 0.8411, 0.8411], ["Ge", "4a", 0.4072, 0.4072, 0.4072]], "relaxed_in": "r²SCAN", "starting_structure": "a measured one from the Crystallography Open Database", "slab": {"atoms": 36, "thickness_A": 14.4, "surface_cell": {"a": 6.79, "b": 9.6, "gamma": 90.0}}}, "ground_state": {"method": "r²SCAN", "program": "dft", "energy_above_hull_meV_per_atom": 0, "magnetic_order": "none"}, "run_times": {"this_property": ["The learned potential PET-OMat, first guess at the structure, which DFT may not use (12 atoms): 14 s on 4 vCPUs (AMD EPYC).", "The learned potential PET-OMat, screening and relaxations of candidate slabs, 3 runs (at most 112 atoms): from 58 s (1 face) to 3.1 min (9 faces) on 16 vCPUs (AMD EPYC), summing to 5.3 min.", "r²SCAN relaxation in a fixed cell, 5 runs (cell with vacuum): from 47 s (36 atoms, 16 k-points, 5 steps) to 9.7 min (72 atoms, 12 k-points, 11 steps) on 16 vCPUs (AMD EPYC), summing to 14 min.", "r²SCAN single point, 9 runs: from 30 s (12 atoms, 640 k-points) to 5.0 min (72 atoms, 24 k-points, cell with vacuum) on 16 vCPUs (AMD EPYC), summing to 14 min.", "Together these used 9.1 vCPU-hours.", "These runs were for 5 cuts of its faces together."]}}